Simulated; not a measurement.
{"formula": "La2Ag2O2SeS", "space_group": "P4mm", "property": "second-order optical susceptibility", "method": {"name": "r²SCAN perturbation theory to third order, for the electrons at low frequency with the ions held", "program": "The DFT code, with our own scripts for the figures over directions", "known_error": "In our tests on 17 crystals with gaps over 1.5 eV in r²SCAN, a main entry was typically 15% from the one measured with infrared light and at worst 3 times it, in NaNO₂, and small entries were far rougher."}, "notes": ["The response has local fields but no excitons, and keeps r²SCAN's own gap, which is about 1.7 eV on its k-mesh, though a mesh can miss the band edges.", "d is half of χ⁽²⁾, in Voigt's notation with x, y and z along a, b and c. Symmetry, and Kleinman's at low frequency, gives the entries that aren't listed, and all change sign in the inverted crystal.", "A powder's d is Kurtz and Perry's root mean square over orientations, which ignores phase matching. The largest d is a size, without its sign.", "The remaining notes are on the crystal's structure and ground state.", "r²SCAN puts Cu's and Ag's filled d levels too high, so such a compound's gap is typically 0.6 to 1.1 eV too narrow, and can close."], "values": {"powder_d_pm_per_V": 1.63, "largest_d_with_pump_and_harmonic_polarised_alike_pm_per_V": 2.0, "light_polarised_for_that_d": "along c", "d_pm_per_V": {"d33": -2.0, "d31": 1.7}, "refractive_indices_for_light_polarised": {"across c": 2.571, "along c": 2.494}, "miller_ratio_pm_per_V": 0.01}, "structure": {"cell": {"a": 4.099, "c": 9.262}, "sites": [["Ag", "2c", 0.5, 0, 0], ["La", "1a", 0, 0, 0.3545], ["La", "1b", 0.5, 0.5, 0.6179], ["O", "2c", 0.5, 0, 0.4868], ["Se", "1a", 0, 0, 0.7983], ["S", "1b", 0.5, 0.5, 0.1865]], "relaxed_in": "r²SCAN", "starting_structure": "a calculated one from the Open Quantum Materials Database"}, "ground_state": {"method": "r²SCAN", "program": "dft", "energy_above_hull_meV_per_atom": 1, "magnetic_order": "none"}, "notes_on_the_results": {"notes": ["Miller's ratio is the powder's d over the cube of the mean linear susceptibility. The run bounds its own numerical error at 0.02 pm/V in an entry of d."]}, "run_times": {"this_property": ["r²SCAN DFPT Raman tensors and χ⁽²⁾ with their ground state (8 atoms, 108 k-points, 500-point k-mesh for the density and further k-points of its own for the field's response): 60 s on 16 vCPUs (AMD EPYC)."]}}